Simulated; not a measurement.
{"material": "NbN on SiGe(001)", "family": "metallic compounds on silicon and germanium", "design": {"semiconductor": "SiGe", "face": "(001)", "contact": "NbN"}, "name": "NbN on SiGe(001)", "semiconductor": "SiGe", "semiconductor_face": "(001)", "contact": "NbN", "contact_structure": "rock salt", "contact_space_group": "Fm-3m", "spin": "none, so any magnetic order is left out", "terminating_element": null, "segregated_element": null, "method": "Periodic cells of alternating semiconductor and contact, each with two interfaces and its own orientation of the contact, which takes the strain. The learned potential PET-MAD chose each cell's endings and arrangement. Our DFT code then relaxed all but the semiconductor's middle in r²SCAN (PAW, 480 eV). A barrier joins r²SCAN's Fermi level to the bulk's HSE06 band edges through the electrostatic potential in that middle, with spin–orbit coupling in the valence edge. It and the interface energy are means of the cell's two interfaces. The interface energy is against the bulk semiconductor and a bulk supercell of the strained contact that is free to distort, at the chemical potentials given, which are in the middle of any range that is left free, and against the pure element for any added atoms. That supercell has the area in which the cell was searched, and is at least 8 Å thick. The interface energy with no reservoir has each cell at the potentials that favour it least, of those that the two crystals allow. A relaxation has settled once its forces are under 0.12 eV/Å and the next step promises under 0.03 eV, or once they are under 0.35 eV/Å and two steps have gained under 0.03 eV.", "check_against_measurements": {"summary": "This method failed its comparison with measurements on such contacts. Against published barriers of 12 compound contacts on Si and Ge, half of them sputtered nitrides and most with one reading, it was 0.30 eV off (root mean square). The difference between two contacts was 0.36 eV off, which is worse than the 0.26 eV of predicting none, and had the right sign in only 7 of 18 pairs that differ by 0.2 eV or more. Three of the nitrides, including the worst miss, had an amorphous layer at the interface, which the calculation lacks, but it fails without them too. SiGe and interface energies are unchecked. So these values are this method's, and aren't known to be a real contact's.", "properties": {}}, "notes": ["every interface is clean and at 0 K; the search lets the outer 3 to 4 Å of each crystal mix, which for a reactive metal can take up most or all of the contact, as that may be only 11 Å thick", "the search is short and can miss the lowest arrangement, and the barriers have no image lowering or band bending", "the k-mesh is shifted to leave out the zone's centre, so states at a band's very edge aren't sampled; a negative barrier means that the Fermi level lies in the band, and its size is rough", "VASP supplied the band edges' small steps from the k-mesh to the true extrema, and the spin–orbit shift", "SiGe is an ordered crystal, which stands for the alloy with equal parts"], "caution": "Some of these results are doubtful; see the notes after them.", "electron_barrier_eV": 1.03, "hole_barrier_eV": 0.0, "hse06_band_gap_eV": 1.03, "interface_energy_J_per_m2": 1.14, "interface_energy_with_no_reservoir_J_per_m2": 1.66, "values_are": "means over the cells", "cells_without_a_result": 0, "barrier_standard_error_eV": 0.1, "barrier_standard_error_is": "from the 0.14 eV by which such a contact's cells usually scatter", "chemical_potentials_against_the_elements_eV": {"Si": 0.01, "Ge": 0.01, "Nb": -1.11, "N": -1.11}, "cells": [{"contact_face": "(111)", "contact_strains_percent": [2.6, -1.2], "area_angstrom2": 76.9, "formula": "Ge45N54Nb45Si50", "electron_barrier_eV": 0.99, "hole_barrier_eV": 0.04, "interface_energy_J_per_m2": 0.77, "k_mesh": [6, 2, 1], "largest_force_eV_per_angstrom": 0.146, "relaxation_settled": true, "thickest_mixed_layer_angstrom": 0.0, "contact_atoms": 99, "contact_atoms_over_3.6_angstrom_from_the_semiconductors": 64, "structure_from_the_learned_potential": {"lattice_angstrom": [[3.921, 3.921, 0.0], [-11.762, 7.841, 0.0], [-2.865, 0.204, 40.45]], "species": ["N", "N", "N", "N", "N", "N", "N", "N", "N", "Nb", "Nb", "Nb", "Nb", "Nb", "Nb", "Nb", "Nb", "Nb", "N", "N", "N", "N", "N", "N", "N", "N", "N", "Si", "Si", "Si", "Si", "Si", "Ge", "Ge", "Ge", "Ge", "Ge", "Si", "Si", "Si", "Si", "Si", "Ge", "Ge", "Ge", "Ge", "Ge", "Si", "Si", "Si", "Si", "Si", "Ge", "Ge", "Ge", "Ge", "Ge", "Si", "Si", "Si", "Si", "Si", "Ge", "Ge", "Ge", "Ge", "Ge", "Si", "Si", "Si", "Si", "Si", "Ge", "Ge", "Ge", "Ge", "Ge", "Si", "Si", "Si", "Si", "Si", "Ge", "Ge", "Ge", "Ge", "Ge", "Si", "Si", "Si", "Si", "Si", "Ge", "Ge", "Ge", "Ge", "Ge", "Si", "Si", "Si", "Si", "Si", "Ge", "Ge", "Ge", "Ge", "Ge", "Si", "Si", "Si", "Si", "Si", "Ge", "Ge", "Ge", "Ge", "Ge", "Si", "Si", "Si", "Si", "Si", "N", "N", "N", "N", "N", "N", "N", "N", "N", "Nb", "Nb", "Nb", "Nb", "Nb", "Nb", "Nb", "Nb", "Nb", "N", "N", "N", "N", "N", "N", "N", "N", "N", "Nb", "Nb", "Nb", "Nb", "Nb", "Nb", "Nb", "Nb", "Nb", "N", "N", "N", "N", "N", "N", "N", "N", "N", "Nb", "Nb", "Nb", "Nb", "Nb", "Nb", "Nb", "Nb", "Nb", "N", "N", "N", "N", "N", "N", "N", "N", "N", "Nb", "Nb", "Nb", "Nb", "Nb", "Nb", "Nb", "Nb", "Nb"], "cartesian_positions_angstrom": [[-8.993, 10.338, -15.701], [-1.606, 6.622, -15.618], [0.589, 4.507, -15.778], [-0.186, 1.456, -15.832], [-3.823, 8.818, -15.764], [-6.728, 8.047, -15.797], [-2.412, 3.785, -15.789], [-4.484, 5.916, -15.706], [-9.79, 7.255, -15.747], [-5.885, 4.588, -14.577], [-7.236, 9.773, -14.523], [-0.768, 3.135, -14.508], [0.249, 6.334, -14.509], [-10.233, 9.098, -14.46], [2.413, 4.148, -14.377], [-2.79, 5.274, -14.31], [-8.035, 6.659, -14.474], [-5.082, 7.619, -14.283], [-6.335, 6.336, -13.492], [-5.458, 9.379, -13.531], [-1.967, 1.944, -13.452], [-8.472, 8.433, -13.356], [-3.305, 7.24, -13.314], [-4.146, 4.115, -13.259], [-7.594, 11.605, -13.326], [1.018, 3.059, -13.251], [-1.04, 4.825, -13.236], [0.026, 3.99, -12.042], [-3.088, 7.699, -11.636], [-8.67, 7.985, -11.67], [-4.575, 3.949, -11.577], [-11.112, 7.83, -11.632], [-7.838, 5.888, -10.576], [-0.055, 2.037, -10.508], [0.07, 5.855, -10.448], [-7.873, 9.832, -10.341], [-3.9, 5.871, -10.303], [-5.844, 9.724, -9.066], [-5.931, 5.968, -9.045], [-1.936, 1.965, -9.041], [1.886, 2.06, -9.036], [-1.893, 5.787, -9.008], [-9.806, 7.847, -7.71], [-1.959, 7.844, -7.694], [1.957, 3.958, -7.6], [-1.946, 3.881, -7.588], [-5.886, 7.851, -7.581], [0.024, -0.0, -6.258], [-3.896, 7.836, -6.25], [-7.876, 7.85, -6.252], [0.007, 3.922, -6.217], [-3.941, 3.922, -6.254], [0.0, 1.96, -4.852], [-7.841, 5.881, -4.852], [-7.841, 9.802, -4.852], [0.0, 5.881, -4.852], [-3.921, 5.881, -4.852], [-5.881, 9.802, -3.465], [-1.96, 5.881, -3.465], [-5.881, 5.881, -3.465], [1.96, 1.96, -3.465], [-1.96, 1.96, -3.465], [-9.802, 7.841, -2.079], [-5.881, 3.921, -2.079], [-5.881, 7.841, -2.079], [1.96, 3.921, -2.079], [-1.96, 3.921, -2.079], [-3.921, 7.841, -0.693], [0.0, 3.921, -0.693], [-3.921, 3.921, -0.693], [-7.841, 7.841, -0.693], [0.0, 0.0, -0.693], [-7.841, 5.881, 0.693], [0.0, 5.881, 0.693], [-3.921, 5.881, 0.693], [-7.841, 9.802, 0.693], [0.0, 1.96, 0.693], [-1.96, 5.881, 2.079], [1.96, 1.96, 2.079], [-1.96, 1.96, 2.079], [-5.881, 5.881, 2.079], [-5.881, 9.802, 2.079], [-5.881, 3.921, 3.465], [1.96, 3.921, 3.465], [-1.96, 3.921, 3.465], [-5.881, 7.841, 3.465], [-9.802, 7.841, 3.465], [0.0, 3.921, 4.852], [-7.841, 7.841, 4.852], [0.0, 0.0, 4.852], [-3.921, 3.921, 4.852], [-3.921, 7.841, 4.852], [-0.0, 5.88, 6.254], [-7.858, 9.809, 6.235], [0.002, 1.955, 6.247], [-3.922, 5.884, 6.246], [-7.825, 5.871, 6.237], [-5.884, 9.797, 7.587], [-1.953, 1.924, 7.645], [-1.97, 5.91, 7.646], [1.955, 1.979, 7.652], [-5.875, 5.853, 7.652], [-1.959, 3.916, 8.973], [-9.762, 7.819, 8.978], [-5.921, 7.852, 8.977], [1.96, 3.911, 9.099], [-5.88, 3.919, 9.102], [-7.742, 11.683, 10.41], [-4.024, 7.919, 10.41], [-7.842, 7.825, 10.425], [-0.084, 3.951, 10.452], [-3.831, 3.875, 10.452], [0.006, 1.916, 11.722], [-3.936, 5.916, 11.706], [-7.808, 9.726, 11.856], [-7.892, 5.938, 11.881], [0.01, 5.867, 11.963], [1.918, 2.576, 13.012], [-5.851, 5.234, 13.001], [-2.079, 6.72, 13.018], [2.095, 5.018, 13.057], [-5.905, 9.808, 13.414], [-6.798, 10.812, 14.622], [-5.024, 8.788, 14.641], [1.769, 2.174, 14.707], [-5.697, 5.656, 14.689], [-2.559, 6.512, 14.689], [-1.4, 1.317, 14.742], [-3.511, 3.51, 14.894], [-7.822, 7.848, 14.906], [-0.468, 4.365, 14.888], [-1.756, 3.148, 15.659], [0.508, 0.767, 15.819], [-0.844, 6.098, 15.921], [-6.059, 7.413, 15.709], [-3.155, 8.257, 15.903], [-8.23, 9.573, 15.776], [-9.121, 6.589, 16.013], [-3.838, 5.301, 15.805], [1.257, 3.919, 15.976], [-5.213, 4.035, 17.08], [-0.12, 2.497, 17.098], [-9.531, 8.43, 17.16], [-2.212, 4.736, 17.18], [-7.296, 6.145, 17.127], [0.919, 5.77, 17.146], [-6.559, 9.07, 17.185], [3.096, 3.471, 17.081], [-4.47, 6.913, 17.156], [-7.904, 7.759, 18.45], [-4.696, 8.745, 18.303], [1.696, 2.337, 18.314], [-6.91, 10.953, 18.246], [-0.341, 4.351, 18.299], [-1.405, 1.186, 18.378], [-2.612, 6.64, 18.247], [-3.585, 3.468, 18.481], [-5.753, 5.574, 18.471], [-6.032, 7.48, 19.636], [-3.119, 8.186, 19.766], [-8.252, 9.634, 19.516], [-9.287, 6.42, 19.69], [1.236, 3.892, 19.807], [0.432, 0.881, 19.673], [-0.998, 5.988, 19.66], [-1.69, 3.065, 19.539], [-3.873, 5.342, 19.596], [-9.442, 8.279, 20.851], [-6.703, 9.104, 21.014], [-0.161, 2.597, 21.036], [3.058, 3.328, 20.976], [-2.298, 4.659, 20.951], [0.87, 5.789, 20.854], [-4.44, 6.874, 21.044], [-5.14, 3.94, 20.844], [-7.419, 6.169, 20.808], [-7.893, 7.704, 22.309], [-4.808, 8.744, 22.096], [1.651, 2.081, 22.091], [-6.902, 10.991, 22.212], [-0.446, 4.469, 22.172], [-1.42, 1.152, 22.179], [-2.557, 6.549, 22.122], [-3.59, 3.437, 22.304], [-5.843, 5.53, 22.214], [0.367, 0.982, 23.515], [-8.33, 9.608, 23.345], [-1.717, 3.011, 23.376], [1.255, 3.753, 23.462], [-3.954, 5.327, 23.387], [-0.988, 6.08, 23.587], [-6.024, 7.39, 23.446], [-3.22, 8.172, 23.554], [-9.194, 6.39, 23.56]]}, "structure_relaxed_in_r2scan": {"lattice_angstrom": [[3.921, 3.921, 0.0], [-11.762, 7.841, 0.0], [-2.813, 0.176, 40.38]], "species": ["N", "N", "N", "N", "N", "N", "N", "N", "N", "Nb", "Nb", "Nb", "Nb", "Nb", "Nb", "Nb", "Nb", "Nb", "N", "N", "N", "N", "N", "N", "N", "N", "N", "Si", "Si", "Si", "Si", "Si", "Ge", "Ge", "Ge", "Ge", "Ge", "Si", "Si", "Si", "Si", "Si", "Ge", "Ge", "Ge", "Ge", "Ge", "Si", "Si", "Si", "Si", "Si", "Ge", "Ge", "Ge", "Ge", "Ge", "Si", "Si", "Si", "Si", "Si", "Ge", "Ge", "Ge", "Ge", "Ge", "Si", "Si", "Si", "Si", "Si", "Ge", "Ge", "Ge", "Ge", "Ge", "Si", "Si", "Si", "Si", "Si", "Ge", "Ge", "Ge", "Ge", "Ge", "Si", "Si", "Si", "Si", "Si", "Ge", "Ge", "Ge", "Ge", "Ge", "Si", "Si", "Si", "Si", "Si", "Ge", "Ge", "Ge", "Ge", "Ge", "Si", "Si", "Si", "Si", "Si", "Ge", "Ge", "Ge", "Ge", "Ge", "Si", "Si", "Si", "Si", "Si", "N", "N", "N", "N", "N", "N", "N", "N", "N", "Nb", "Nb", "Nb", "Nb", "Nb", "Nb", "Nb", "Nb", "Nb", "N", "N", "N", "N", "N", "N", "N", "N", "N", "Nb", "Nb", "Nb", "Nb", "Nb", "Nb", "Nb", "Nb", "Nb", "N", "N", "N", "N", "N", "N", "N", "N", "N", "Nb", "Nb", "Nb", "Nb", "Nb", "Nb", "Nb", "Nb", "Nb", "N", "N", "N", "N", "N", "N", "N", "N", "N", "Nb", "Nb", "Nb", "Nb", "Nb", "Nb", "Nb", "Nb", "Nb"], "cartesian_positions_angstrom": [[-8.732, 10.342, -15.73], [-1.603, 6.565, -15.659], [0.653, 4.542, -15.757], [-0.236, 1.431, -15.736], [-3.881, 8.798, -15.692], [-6.721, 8.078, -15.704], [-2.364, 3.864, -15.721], [-4.506, 5.955, -15.671], [-9.807, 7.178, -15.662], [-5.886, 4.598, -14.646], [-7.296, 9.688, -14.324], [-0.846, 3.085, -14.45], [0.283, 6.342, -14.566], [-10.207, 9.067, -14.495], [2.349, 3.955, -14.334], [-2.734, 5.257, -14.195], [-7.991, 6.63, -14.519], [-5.04, 7.608, -14.157], [-6.322, 6.336, -13.437], [-5.491, 9.343, -13.435], [-1.942, 1.872, -13.435], [-8.472, 8.413, -13.289], [-3.24, 7.208, -13.3], [-4.135, 4.101, -13.272], [-7.607, 11.545, -13.302], [0.974, 3.051, -13.193], [-1.077, 4.791, -13.155], [0.012, 3.972, -11.971], [-3.047, 7.708, -11.604], [-8.704, 7.949, -11.598], [-4.548, 3.961, -11.565], [-11.139, 7.809, -11.593], [-7.843, 5.869, -10.572], [-0.061, 2.019, -10.473], [0.083, 5.865, -10.434], [-7.885, 9.808, -10.311], [-3.885, 5.882, -10.297], [-5.848, 9.706, -9.043], [-5.925, 5.969, -9.037], [-1.938, 1.965, -8.996], [1.889, 2.06, -8.998], [-1.89, 5.779, -8.991], [-9.808, 7.836, -7.704], [-1.953, 7.844, -7.699], [1.947, 3.952, -7.577], [-1.94, 3.888, -7.568], [-5.884, 7.841, -7.564], [0.021, -0.003, -6.251], [-3.892, 7.833, -6.245], [-7.873, 7.849, -6.245], [0.005, 3.922, -6.201], [-3.939, 3.923, -6.248], [0.0, 1.96, -4.852], [-7.841, 5.881, -4.852], [-7.841, 9.802, -4.852], [0.0, 5.881, -4.852], [-3.921, 5.881, -4.852], [-5.881, 9.802, -3.465], [-1.96, 5.881, -3.465], [-5.881, 5.881, -3.465], [1.96, 1.96, -3.465], [-1.96, 1.96, -3.465], [-9.802, 7.841, -2.079], [-5.881, 3.921, -2.079], [-5.881, 7.841, -2.079], [1.96, 3.921, -2.079], [-1.96, 3.921, -2.079], [-3.921, 7.841, -0.693], [0.0, 3.921, -0.693], [-3.921, 3.921, -0.693], [-7.841, 7.841, -0.693], [0.0, 0.0, -0.693], [-7.841, 5.881, 0.693], [0.0, 5.881, 0.693], [-3.921, 5.881, 0.693], [-7.841, 9.802, 0.693], [0.0, 1.96, 0.693], [-1.96, 5.881, 2.079], [1.96, 1.96, 2.079], [-1.96, 1.96, 2.079], [-5.881, 5.881, 2.079], [-5.881, 9.802, 2.079], [-5.881, 3.921, 3.465], [1.96, 3.921, 3.465], [-1.96, 3.921, 3.465], [-5.881, 7.841, 3.465], [-9.802, 7.841, 3.465], [0.0, 3.921, 4.852], [-7.841, 7.841, 4.852], [0.0, 0.0, 4.852], [-3.921, 3.921, 4.852], [-3.921, 7.841, 4.852], [-0.002, 5.882, 6.249], [-7.853, 9.811, 6.229], [0.004, 1.955, 6.239], [-3.927, 5.886, 6.24], [-7.824, 5.87, 6.231], [-5.879, 9.799, 7.577], [-1.95, 1.931, 7.632], [-1.976, 5.918, 7.633], [1.959, 1.978, 7.639], [-5.878, 5.863, 7.646], [-1.965, 3.925, 8.943], [-9.755, 7.82, 8.957], [-5.918, 7.861, 8.967], [1.96, 3.914, 9.083], [-5.888, 3.929, 9.095], [-7.732, 11.694, 10.369], [-4.031, 7.92, 10.399], [-7.838, 7.832, 10.405], [-0.092, 3.966, 10.41], [-3.833, 3.883, 10.416], [-0.008, 1.928, 11.67], [-3.937, 5.913, 11.69], [-7.809, 9.744, 11.838], [-7.893, 5.948, 11.887], [0.012, 5.881, 11.94], [1.904, 2.595, 12.938], [-5.842, 5.222, 12.975], [-2.074, 6.717, 12.97], [2.091, 5.016, 12.984], [-5.915, 9.83, 13.421], [-6.8, 10.826, 14.637], [-5.037, 8.779, 14.609], [1.779, 2.194, 14.646], [-5.672, 5.613, 14.682], [-2.519, 6.507, 14.67], [-1.371, 1.307, 14.678], [-3.477, 3.509, 14.854], [-7.805, 7.821, 14.822], [-0.466, 4.357, 14.797], [-1.69, 3.076, 15.612], [0.579, 0.787, 15.757], [-0.682, 6.075, 15.804], [-5.984, 7.387, 15.65], [-3.165, 8.205, 15.91], [-8.336, 9.413, 15.723], [-9.134, 6.584, 16.052], [-3.789, 5.375, 15.775], [1.265, 3.961, 15.97], [-5.25, 3.911, 17.137], [-0.07, 2.478, 17.031], [-9.475, 8.444, 17.156], [-2.135, 4.799, 17.104], [-7.328, 6.169, 17.107], [0.961, 5.834, 17.096], [-6.593, 9.037, 17.136], [3.116, 3.454, 17.055], [-4.55, 6.842, 17.097], [-7.853, 7.807, 18.536], [-4.735, 8.657, 18.234], [1.682, 2.33, 18.381], [-6.85, 10.954, 18.178], [-0.279, 4.314, 18.238], [-1.426, 1.221, 18.35], [-2.729, 6.583, 18.165], [-3.515, 3.447, 18.544], [-5.886, 5.623, 18.491], [-6.006, 7.468, 19.679], [-3.07, 8.1, 19.686], [-8.206, 9.702, 19.527], [-9.247, 6.342, 19.622], [1.308, 3.916, 19.778], [0.44, 0.873, 19.593], [-1.002, 5.998, 19.556], [-1.608, 3.084, 19.603], [-3.948, 5.287, 19.515], [-9.422, 8.248, 20.705], [-6.658, 9.153, 21.036], [0.042, 2.613, 21.036], [3.162, 3.403, 20.978], [-2.268, 4.771, 20.901], [0.839, 5.77, 20.729], [-4.293, 6.82, 20.994], [-5.088, 3.882, 20.86], [-7.395, 6.057, 20.716], [-7.872, 7.678, 22.181], [-4.764, 8.656, 22.14], [1.751, 2.041, 22.12], [-6.83, 11.023, 22.186], [-0.431, 4.395, 22.178], [-1.301, 1.348, 22.039], [-2.472, 6.595, 22.155], [-3.396, 3.367, 22.248], [-5.773, 5.591, 22.167], [0.37, 0.867, 23.508], [-8.245, 9.604, 23.263], [-1.623, 2.935, 23.555], [1.539, 3.94, 23.284], [-3.871, 5.252, 23.194], [-0.898, 6.121, 23.534], [-6.08, 7.367, 23.488], [-3.109, 8.19, 23.564], [-9.185, 6.404, 23.545]]}}, {"contact_face": "(100)", "contact_strains_percent": [-0.6, -0.6], "area_angstrom2": 76.9, "formula": "Ge45N48Nb48Si40", "electron_barrier_eV": 1.07, "hole_barrier_eV": -0.03, "interface_energy_J_per_m2": 1.51, "k_mesh": [4, 4, 1], "largest_force_eV_per_angstrom": 0.151, "relaxation_settled": false, "thickest_mixed_layer_angstrom": 0.0, "contact_atoms": 96, "contact_atoms_over_3.6_angstrom_from_the_semiconductors": 68, "structure_from_the_learned_potential": {"lattice_angstrom": [[3.921, 7.841, 0.0], [-7.841, 3.921, 0.0], [4.072, 2.252, 38.532]], "species": ["N", "N", "N", "N", "N", "N", "N", "N", "Nb", "Nb", "Nb", "Nb", "Nb", "Nb", "Nb", "Nb", "Nb", "Nb", "Nb", "Nb", "N", "Nb", "Nb", "Nb", "N", "Nb", "N", "N", "N", "N", "N", "N", "Ge", "Ge", "Ge", "Ge", "Ge", "Si", "Si", "Si", "Si", "Si", "Ge", "Ge", "Ge", "Ge", "Ge", "Si", "Si", "Si", "Si", "Si", "Ge", "Ge", "Ge", "Ge", "Ge", "Si", "Si", "Si", "Si", "Si", "Ge", "Ge", "Ge", "Ge", "Ge", "Si", "Si", "Si", "Si", "Si", "Ge", "Ge", "Ge", "Ge", "Ge", "Si", "Si", "Si", "Si", "Si", "Ge", "Ge", "Ge", "Ge", "Ge", "Si", "Si", "Si", "Si", "Si", "Ge", "Ge", "Ge", "Ge", "Ge", "Si", "Si", "Si", "Si", "Si", "Ge", "Ge", "Ge", "Ge", "Ge", "Si", "Si", "Si", "Si", "Si", "Ge", "Ge", "Ge", "Ge", "Ge", "N", "N", "N", "Nb", "N", "N", "N", "N", "Nb", "Nb", "Nb", "Nb", "N", "Nb", "Nb", "Nb", "Nb", "Nb", "Nb", "Nb", "Nb", "Nb", "Nb", "Nb", "N", "N", "N", "N", "N", "N", "N", "N", "Nb", "Nb", "Nb", "Nb", "Nb", "Nb", "Nb", "Nb", "N", "N", "N", "N", "N", "N", "N", "N", "Nb", "Nb", "Nb", "Nb", "Nb", "Nb", "Nb", "Nb", "N", "N", "N", "N", "N", "N", "N", "N"], "cartesian_positions_angstrom": [[0.341, 1.355, -15.316], [-4.736, 6.345, -15.287], [-2.773, 10.27, -15.276], [1.145, 8.313, -15.28], [-1.634, 7.242, -15.274], [-0.812, 4.376, -15.281], [2.29, 5.274, -15.263], [-3.584, 3.327, -15.29], [3.117, 7.332, -15.112], [-2.794, 5.354, -15.08], [0.327, 6.251, -15.051], [-0.815, 9.307, -15.062], [-1.61, 2.353, -15.078], [-3.597, 8.22, -15.056], [-5.541, 4.313, -15.052], [1.149, 3.378, -15.045], [1.192, 8.306, -13.124], [-1.684, 7.273, -13.109], [2.232, 5.348, -13.07], [0.216, 1.449, -13.026], [3.127, 7.337, -12.988], [-2.778, 10.192, -13.028], [-0.618, 4.378, -13.015], [-4.568, 6.23, -13.003], [-2.598, 5.277, -12.946], [-3.718, 3.324, -12.986], [-1.719, 2.429, -12.924], [-0.803, 9.213, -12.88], [-3.665, 8.205, -12.886], [0.3, 6.371, -12.832], [-5.687, 4.308, -12.89], [1.322, 3.359, -12.865], [-0.119, 5.226, -10.415], [-3.792, 10.476, -10.364], [-4.028, 5.47, -10.349], [0.026, 1.332, -10.329], [-3.845, 2.789, -10.292], [1.939, 5.896, -9.216], [-2.006, 5.866, -9.075], [-1.887, 9.944, -9.018], [-1.92, 2.0, -9.055], [-5.932, 5.764, -8.946], [-5.854, 7.859, -7.733], [-1.947, 7.882, -7.727], [1.851, 7.832, -7.699], [-1.883, 3.936, -7.606], [-5.881, 3.914, -7.466], [-0.041, 7.838, -6.252], [-3.869, 3.919, -6.208], [-3.907, 7.852, -6.297], [-0.084, -0.01, -6.247], [0.071, 3.935, -6.245], [-3.921, 1.96, -4.852], [-3.921, 5.881, -4.852], [-3.921, 9.802, -4.852], [0.0, 1.96, -4.852], [0.0, 5.881, -4.852], [1.96, 5.881, -3.465], [-1.96, 1.96, -3.465], [-1.96, 5.881, -3.465], [-1.96, 9.802, -3.465], [-5.881, 5.881, -3.465], [1.96, 7.841, -2.079], [-1.96, 3.921, -2.079], [-1.96, 7.841, -2.079], [-5.881, 3.921, -2.079], [1.96, 3.921, -2.079], [-3.921, 7.841, -0.693], [0.0, 0.0, -0.693], [0.0, 3.921, -0.693], [0.0, 7.841, -0.693], [-3.921, 3.921, -0.693], [-3.921, 9.802, 0.693], [0.0, 1.96, 0.693], [0.0, 5.881, 0.693], [-3.921, 1.96, 0.693], [-3.921, 5.881, 0.693], [-1.96, 5.881, 2.079], [-1.96, 9.802, 2.079], [-5.881, 5.881, 2.079], [1.96, 5.881, 2.079], [-1.96, 1.96, 2.079], [-1.96, 7.841, 3.465], [-5.881, 3.921, 3.465], [1.96, 3.921, 3.465], [1.96, 7.841, 3.465], [-1.96, 3.921, 3.465], [0.0, 3.921, 4.852], [0.0, 7.841, 4.852], [-3.921, 3.921, 4.852], [-3.921, 7.841, 4.852], [0.0, 0.0, 4.852], [0.004, 5.878, 6.237], [-3.89, 1.947, 6.253], [-3.921, 5.884, 6.254], [-3.939, 9.794, 6.23], [-0.014, 1.973, 6.252], [-1.965, 9.745, 7.578], [-5.899, 5.966, 7.638], [-1.943, 5.808, 7.638], [1.95, 5.919, 7.645], [-1.945, 1.944, 7.71], [-5.896, 3.913, 8.845], [-1.948, 7.767, 8.992], [1.943, 4.027, 9.092], [1.997, 7.819, 9.125], [-1.949, 3.895, 9.136], [-4.052, 3.967, 10.334], [-7.701, 3.838, 10.406], [-3.887, 7.793, 10.441], [-0.022, 7.884, 10.468], [0.011, 3.937, 10.617], [-3.106, 9.718, 11.677], [-4.555, 5.848, 11.723], [-0.424, 9.904, 11.74], [0.665, 1.821, 11.758], [-0.66, 5.995, 11.806], [-2.519, 4.541, 14.257], [0.488, 5.56, 14.226], [-5.495, 3.715, 14.282], [-2.552, 9.582, 14.369], [-1.603, 1.684, 14.288], [-3.452, 7.585, 14.312], [-4.509, 10.588, 14.274], [-0.603, 8.462, 14.334], [-3.58, 2.594, 14.396], [-1.51, 6.484, 14.404], [-7.456, 4.721, 14.424], [-4.436, 5.647, 14.42], [-6.383, 6.654, 14.387], [-0.528, 3.627, 14.466], [1.386, 7.542, 14.504], [-5.414, 8.59, 14.518], [-2.519, 4.712, 16.437], [-5.504, 3.568, 16.441], [-1.594, 1.62, 16.455], [-3.541, 7.476, 16.467], [0.357, 5.536, 16.444], [-4.437, 10.601, 16.456], [-0.544, 8.654, 16.468], [-6.41, 6.667, 16.508], [-2.571, 9.452, 16.667], [-0.626, 3.573, 16.663], [1.342, 7.499, 16.664], [-1.52, 6.673, 16.664], [-5.427, 8.636, 16.673], [-7.39, 4.715, 16.678], [-3.475, 2.756, 16.675], [-4.541, 5.525, 16.702], [-7.408, 4.718, 18.982], [-2.567, 9.461, 18.972], [-3.491, 2.762, 18.968], [1.357, 7.489, 18.967], [-5.439, 8.654, 18.967], [-4.511, 5.524, 18.965], [-1.519, 6.671, 18.965], [-0.606, 3.577, 18.978], [-3.56, 7.503, 18.732], [-2.48, 4.706, 18.72], [0.359, 5.538, 18.695], [-6.401, 6.675, 18.761], [-5.529, 3.583, 18.732], [-0.528, 8.629, 18.736], [-1.607, 1.623, 18.732], [-4.446, 10.6, 18.716], [-4.57, 10.545, 20.953], [-3.427, 7.549, 20.953], [-0.665, 8.577, 20.959], [0.478, 5.582, 20.944], [-6.559, 6.622, 20.961], [-5.396, 3.618, 20.952], [-2.622, 4.661, 20.951], [-1.471, 1.664, 20.955], [-4.581, 5.665, 21.175], [-3.445, 2.62, 21.2], [-0.662, 3.705, 21.204], [-7.362, 4.582, 21.227], [-2.609, 9.586, 21.205], [-1.483, 6.539, 21.192], [1.311, 7.62, 21.179], [-5.406, 8.505, 21.177]]}, "structure_relaxed_in_r2scan": {"lattice_angstrom": [[3.921, 7.841, 0.0], [-7.841, 3.921, 0.0], [3.845, 2.614, 38.345]], "species": ["N", "N", "N", "N", "N", "N", "N", "N", "Nb", "Nb", "Nb", "Nb", "Nb", "Nb", "Nb", "Nb", "Nb", "Nb", "Nb", "Nb", "N", "Nb", "Nb", "Nb", "N", "Nb", "N", "N", "N", "N", "N", "N", "Ge", "Ge", "Ge", "Ge", "Ge", "Si", "Si", "Si", "Si", "Si", "Ge", "Ge", "Ge", "Ge", "Ge", "Si", "Si", "Si", "Si", "Si", "Ge", "Ge", "Ge", "Ge", "Ge", "Si", "Si", "Si", "Si", "Si", "Ge", "Ge", "Ge", "Ge", "Ge", "Si", "Si", "Si", "Si", "Si", "Ge", "Ge", "Ge", "Ge", "Ge", "Si", "Si", "Si", "Si", "Si", "Ge", "Ge", "Ge", "Ge", "Ge", "Si", "Si", "Si", "Si", "Si", "Ge", "Ge", "Ge", "Ge", "Ge", "Si", "Si", "Si", "Si", "Si", "Ge", "Ge", "Ge", "Ge", "Ge", "Si", "Si", "Si", "Si", "Si", "Ge", "Ge", "Ge", "Ge", "Ge", "N", "N", "N", "Nb", "N", "N", "N", "N", "Nb", "Nb", "Nb", "Nb", "N", "Nb", "Nb", "Nb", "Nb", "Nb", "Nb", "Nb", "Nb", "Nb", "Nb", "Nb", "N", "N", "N", "N", "N", "N", "N", "N", "Nb", "Nb", "Nb", "Nb", "Nb", "Nb", "Nb", "Nb", "N", "N", "N", "N", "N", "N", "N", "N", "Nb", "Nb", "Nb", "Nb", "Nb", "Nb", "Nb", "Nb", "N", "N", "N", "N", "N", "N", "N", "N"], "cartesian_positions_angstrom": [[0.192, 1.171, -15.259], [-4.788, 6.02, -15.138], [-2.778, 9.945, -15.123], [1.133, 7.995, -15.161], [-1.726, 7.083, -15.155], [-0.845, 4.067, -15.227], [2.16, 5.055, -15.112], [-3.72, 3.16, -15.233], [3.145, 7.058, -15.166], [-2.763, 5.11, -15.122], [0.154, 6.002, -14.947], [-0.776, 9.084, -14.952], [-1.718, 2.088, -15.11], [-3.721, 7.921, -14.932], [-5.784, 4.116, -15.094], [1.104, 3.12, -14.912], [1.038, 8.065, -13.044], [-1.762, 7.11, -13.035], [2.084, 5.024, -12.987], [0.2, 1.294, -12.968], [3.049, 7.084, -13.11], [-2.841, 9.841, -12.874], [-0.659, 4.146, -12.922], [-4.636, 6.151, -12.875], [-2.711, 5.064, -13.051], [-3.831, 2.935, -12.898], [-1.803, 2.189, -12.951], [-0.905, 8.971, -12.639], [-3.752, 7.994, -12.609], [0.206, 6.141, -12.621], [-5.708, 4.065, -12.975], [1.237, 3.101, -12.636], [-0.121, 5.194, -10.377], [-3.801, 10.425, -10.307], [-4.047, 5.358, -10.273], [-0.01, 1.222, -10.284], [-3.876, 2.777, -10.229], [1.954, 5.864, -9.166], [-2.029, 5.894, -9.068], [-1.888, 9.925, -8.951], [-1.946, 1.973, -9.037], [-5.959, 5.752, -8.919], [-5.874, 7.826, -7.7], [-1.944, 7.872, -7.687], [1.846, 7.823, -7.68], [-1.866, 3.917, -7.612], [-5.897, 3.909, -7.44], [-0.044, 7.83, -6.23], [-3.867, 3.922, -6.214], [-3.912, 7.846, -6.282], [-0.09, -0.01, -6.23], [0.061, 3.942, -6.225], [-3.921, 1.96, -4.852], [-3.921, 5.881, -4.852], [-3.921, 9.802, -4.852], [0.0, 1.96, -4.852], [0.0, 5.881, -4.852], [1.96, 5.881, -3.465], [-1.96, 1.96, -3.465], [-1.96, 5.881, -3.465], [-1.96, 9.802, -3.465], [-5.881, 5.881, -3.465], [1.96, 7.841, -2.079], [-1.96, 3.921, -2.079], [-1.96, 7.841, -2.079], [-5.881, 3.921, -2.079], [1.96, 3.921, -2.079], [-3.921, 7.841, -0.693], [0.0, 0.0, -0.693], [0.0, 3.921, -0.693], [0.0, 7.841, -0.693], [-3.921, 3.921, -0.693], [-3.921, 9.802, 0.693], [0.0, 1.96, 0.693], [0.0, 5.881, 0.693], [-3.921, 1.96, 0.693], [-3.921, 5.881, 0.693], [-1.96, 5.881, 2.079], [-1.96, 9.802, 2.079], [-5.881, 5.881, 2.079], [1.96, 5.881, 2.079], [-1.96, 1.96, 2.079], [-1.96, 7.841, 3.465], [-5.881, 3.921, 3.465], [1.96, 3.921, 3.465], [1.96, 7.841, 3.465], [-1.96, 3.921, 3.465], [0.0, 3.921, 4.852], [0.0, 7.841, 4.852], [-3.921, 3.921, 4.852], [-3.921, 7.841, 4.852], [0.0, 0.0, 4.852], [0.004, 5.876, 6.218], [-3.892, 1.946, 6.248], [-3.917, 5.892, 6.242], [-3.927, 9.791, 6.234], [-0.011, 1.978, 6.247], [-1.954, 9.739, 7.592], [-5.892, 5.971, 7.618], [-1.933, 5.827, 7.606], [1.944, 5.918, 7.614], [-1.949, 1.95, 7.689], [-5.886, 3.93, 8.819], [-1.953, 7.748, 9.003], [1.937, 4.031, 9.069], [1.992, 7.815, 9.081], [-1.968, 3.924, 9.086], [-4.044, 4.006, 10.302], [-7.713, 3.833, 10.334], [-3.907, 7.819, 10.419], [0.015, 7.906, 10.467], [-0.019, 3.929, 10.558], [-3.09, 9.748, 11.614], [-4.67, 5.89, 11.673], [-0.51, 9.934, 11.658], [0.607, 1.835, 11.686], [-0.686, 5.993, 11.788], [-2.811, 4.66, 14.038], [0.228, 5.707, 13.939], [-5.771, 3.762, 14.339], [-2.982, 9.725, 14.284], [-1.832, 1.817, 14.025], [-3.74, 7.693, 14.329], [-4.801, 10.706, 13.99], [-0.865, 8.622, 14.424], [-3.688, 2.701, 14.263], [-1.779, 6.557, 14.309], [-7.84, 4.789, 14.248], [-4.633, 5.694, 14.354], [-6.692, 6.759, 14.486], [-0.877, 3.835, 14.371], [1.181, 7.656, 14.39], [-5.698, 8.776, 14.418], [-2.835, 4.789, 16.315], [-5.748, 3.822, 16.456], [-1.955, 1.775, 16.324], [-3.875, 7.622, 16.495], [0.049, 5.733, 16.289], [-4.698, 10.6, 16.315], [-0.804, 8.666, 16.5], [-6.696, 6.681, 16.531], [-2.778, 9.622, 16.611], [-0.888, 3.73, 16.506], [1.141, 7.607, 16.504], [-1.878, 6.749, 16.594], [-5.801, 8.703, 16.535], [-7.749, 4.764, 16.497], [-3.837, 2.85, 16.554], [-4.774, 5.693, 16.657], [-7.756, 4.797, 18.878], [-2.826, 9.588, 18.888], [-3.818, 2.887, 18.889], [1.157, 7.622, 18.85], [-5.778, 8.791, 18.843], [-4.698, 5.615, 18.918], [-1.834, 6.738, 18.859], [-0.838, 3.751, 18.844], [-3.856, 7.644, 18.688], [-2.742, 4.762, 18.598], [0.087, 5.728, 18.534], [-6.662, 6.722, 18.712], [-5.834, 3.745, 18.708], [-0.809, 8.701, 18.704], [-1.885, 1.817, 18.614], [-4.723, 10.662, 18.568], [-4.824, 10.591, 20.838], [-3.715, 7.768, 20.855], [-0.986, 8.654, 20.856], [0.145, 5.725, 20.818], [-6.906, 6.688, 20.828], [-5.744, 3.762, 20.907], [-2.92, 4.704, 20.857], [-1.795, 1.857, 20.848], [-4.836, 5.808, 21.03], [-3.821, 2.726, 21.142], [-0.926, 3.827, 21.113], [-7.74, 4.697, 21.14], [-2.852, 9.72, 21.168], [-1.842, 6.628, 21.05], [1.06, 7.733, 21.003], [-5.76, 8.595, 21.015]]}}], "notes_on_the_results": {"notes": ["the relaxation of cell 2 stopped before it had settled, so those values aren't a fully relaxed interface's", "at this strain the contact's ideal crystal is unstable, and distorts in the cell as it does in the bulk; the interface energy is rough, since a thin film needn't distort just as that bulk does, and each 0.03 eV an atom between them is worth about 0.3 J/m², or 27% of the interface energy", "at hole barriers under 0.13 eV the Fermi level is inside r²SCAN's own valence band, whose holes may hold the barrier up", "the search could add or remove atoms at the chemical potentials given, as if from a reservoir, and the interface energy includes what that gained; had the two crystals been their only source, with pure elements left over, the same cells would give 1.66 J/m², or less if those elements reacted in turn"]}, "run_times": ["structure search with the learned potential PET-MAD, 6 runs (112 to 236 atoms): 568 to 1,225 s each on 16 vCPUs (AMD EPYC, Intel Xeon).", "r²SCAN relaxation in our DFT code, 2 runs (181 to 194 atoms): 1,821 to 1,859 s each on 16 vCPUs (Intel Xeon).", "r²SCAN single point in our DFT code (194 atoms): 2,814 s on 16 vCPUs (Intel Xeon).", "r²SCAN single point in our DFT code (181 atoms): 242 s on 16 vCPUs (AMD EPYC).", "r²SCAN single points of the bulk references in our DFT code (2 atoms): 8 s on 16 vCPUs (Intel Xeon).", "relaxation of the strained bulk contact with the learned potential PET-MAD, 2 runs (2 atoms): 17 to 18 s each on 4 vCPUs (AMD EPYC).", "relaxations of a shaken bulk supercell with the learned potential PET-MAD, 2 runs (64 to 72 atoms): 57 to 69 s each on 16 vCPUs (AMD EPYC).", "r²SCAN relaxation of a bulk supercell of the contact in our DFT code, 2 runs (64 to 72 atoms): 53 to 295 s each on 16 vCPUs (Intel Xeon).", "r²SCAN single point of a bulk supercell of the contact in our DFT code, 4 runs (64 to 72 atoms): 57 to 166 s each on 16 vCPUs (AMD EPYC, Intel Xeon)."]}